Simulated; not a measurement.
{"formula": "RbTlSb", "space_group": "C2/m", "property": "electric field gradients and quadrupole couplings", "method": {"name": "r²SCAN+rVV10", "program": "dft", "known_error": "In our tests on 74 crystals, 83 quadrupole couplings of various elements lay typically 10% from the measured ones, and within 25% four times in five, though small ones can be far off."}, "notes": ["The gradients are for atoms at rest. Vzz is the tensor's principal value of largest size. A coupling is the size of eQVzz/h, for the isotope's tabulated quadrupole moment Q (Stone, IAEA, INDC(NDS)-0833, 2021).", "Spin–orbit coupling is left out, which can move the gradients at and beside Tl and Sb. In our tests it moved some heavy elements' by next to nothing, and Bi's in Bi₂Se₃ by over half.", "We haven't compared a gradient at Tl with measurement, so the known error doesn't cover it."], "caution": "Some of these results are doubtful; see the notes after them.", "values": {"sites": {"Rb": {"Vzz_1e21_V_per_m2": 2.14, "asymmetry": 0.09, "isotope": "87Rb", "quadrupole_coupling_size_MHz": 6.92, "highest_NQR_line_MHz": 3.46}, "Tl": {"Vzz_1e21_V_per_m2": 7.26, "asymmetry": 0.19}, "Sb": {"Vzz_1e21_V_per_m2": 29.2, "asymmetry": 0.5, "Vzz_axis": "towards a neighbouring Sb", "isotope": "121Sb", "quadrupole_coupling_size_MHz": 383, "highest_NQR_line_MHz": 110}}}, "structure": {"cell": {"a": 12.744, "b": 5.14, "c": 8.587, "beta": 129.01}, "sites": [["Rb", "4i", 0.0635, 0, 0.3252], ["Tl", "4i", 0.3231, 0, 0.2233], ["Sb", "4i", 0.3521, 0, 0.8784]], "relaxed_in": "r²SCAN+rVV10", "starting_structure": "a calculated one from the Alexandria database"}, "ground_state": {"method": "r²SCAN+rVV10", "program": "dft", "energy_above_hull_meV_per_atom": 20, "magnetic_order": "none"}, "notes_on_the_results": {"notes": ["By Löwdin's projections, Sb's p orbital along the axis of Vzz holds 1.00 electrons, and the two across it 1.34 each on average. These counts move charge from anions to cations, so they compare only between sites with like neighbours, and to about 0.03 electron. In our tests such counts followed large changes of a gradient, but not always those of about 10%.", "At Rb and Tl, a coarser mesh of k-points may change the gradient by up to a quarter, or by 0.04 × 10²¹ V/m² where it is small."]}, "run_times": {"this_property": ["r²SCAN+rVV10 single point with electric field gradients, 2 runs (6 atoms): 9 s (1,080 k-points) and 13 s (1,792 k-points) on 16 vCPUs (AMD EPYC).", "r²SCAN+rVV10 single point (6 atoms, 400 k-points): 7 s on 16 vCPUs (AMD EPYC).", "Together these used 7.7 vCPU-minutes."]}}